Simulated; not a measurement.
{"material": "ZnS₀.₄₃₇₅Se₀.₅₆₂₅/GaP₀.₉₃₇₅Sb₀.₀₆₂₅ on GaP₀.₉₃₇₅Sb₀.₀₆₂₅(110)", "family": "junctions between semiconductors of different families", "design": {"substrate": "GaP0.9375Sb0.0625", "face": "110", "first": "ZnS0.4375Se0.5625", "second": "GaP0.9375Sb0.0625"}, "junction": "ZnS₀.₄₃₇₅Se₀.₅₆₂₅/GaP₀.₉₃₇₅Sb₀.₀₆₂₅ on GaP₀.₉₃₇₅Sb₀.₀₆₂₅(110)", "substrate": "GaP0.9375Sb0.0625", "face": "110", "method": "VASP. Each layer is strained to the substrate's lattice and relaxed in r²SCAN+rVV10. Its band edges are HSE06's, plus the shift that spin–orbit coupling gives the valence edge in r²SCAN. A superlattice of the two, relaxed in r²SCAN, lines them up. An alloy's conduction edge is the centre of its lowest unfolded valley. Its valence edge comes from the centre of its cell's three top levels, split again by the standard three-band formula, with its parents' calculated splitting under this strain and the cell's own strength of spin–orbit coupling.", "check_against_measurements": {"summary": "Against 14 measured junctions between families, the barrier for holes missed by 0.38 eV on average and by up to 0.75. Ten have germanium or its tin alloy as one side, six of them from one laboratory, and all ten steps came out too large in size. Only two join a III–V to a II–VI, and both came out about 0.2 eV too small. The other two, with silicon and copper chloride, came out 0.6 eV too small, and silicon-rich layers were left out of these rules after that was seen. Ten were measured on (001), where the offset depends on the interface's make-up, and all were calculated on (110). Barriers for electrons missed by 0.34 on average, their changes were no better than predicting none, and the gaps weren't scored.", "properties": {"barrier for holes": {"bar": "missed, with values 0.38 eV off on average against a bar of 0.34, though its error in a change is 0.17 where predicting no change has 0.49", "least_change_taken_as_resolved": "0.65 eV"}}, "failed": {"barrier for electrons": "an error in a change of 0.34 eV, against a bar of 0.17 and 0.33 for predicting no change"}}, "limits": "The atoms are at rest and the interfaces abrupt. Each layer is taken as coherent and uniform, whether or not it could be grown so. This method's gaps are mostly too small, by up to about 0.3 eV in cubic III–V compounds, 0.5 in cubic II–VI ones and 0.9 in ZnO, so it can close a narrow gap that is really open. Real interfaces between families mix and dope each other, which is left out. Against the centre of the top levels in cells of 256 atoms, in r²SCAN without spin–orbit coupling, an alloy's valence edge was mostly within 0.04 eV, but up to 0.12 too low in alloys of very unlike anions, whose highest, partly localised level lay up to 0.18 above it. The small cell also mixes the valleys, so the conduction edge can lie 0.3 eV above the cell's lowest level, and is then uncertain by about 0.1.", "definition": "A barrier is the step in energy that a carrier meets in passing from the first layer into the second, as the mean of the superlattice's two interfaces. For electrons it is the second layer's conduction edge less the first's, and for holes the first layer's valence edge less the second's.", "barriers_eV": {"HSE06": {"electrons": 0.104, "holes": -0.844}, "HSE06 with spin–orbit coupling": {"electrons": 0.104, "holes": -0.837}}, "alignment_as_calculated": "of type II, with electrons in the first layer and holes in the second, whose edges lie 1.87 eV apart, though its smaller barrier is near enough to zero for the method's error to change the type", "first_layer": {"material": "ZnS0.4375Se0.5625", "cell": "one special quasirandom structure of 32 atoms", "unstrained_a_by_Vegards_law_A": 5.526, "mean_strain_in_plane_percent": -0.89, "strain_along_growth_axis_percent": 0.7, "mean_tensile_stress_in_plane_GPa": -1.2, "mean_bond_lengths_A": {"Zn–S": 2.332, "Zn–Se": 2.427}, "band_gap_eV": {"HSE06": 2.783, "HSE06 with spin–orbit coupling": 2.705}, "HSE06_valleys_above_conduction_edge_eV": {"Γ": [0.0], "X": [1.13, 1.13, 1.05], "L": [1.25, 1.25, 1.11, 1.11], "Δ": [1.26, 1.26, 1.19]}, "splitting_of_top_two_valence_bands_from_its_parents_under_this_strain_eV": 0.056, "small_cells_own_highest_level_above_the_valence_edge_eV": 0.022, "structure_before_relaxing": {"cell_A": [[7.746, 0.0, 0.0], [0.0, 10.954, 0.0], [0.0, 0.0, 7.857]], "symbols": ["Zn", "S", "Zn", "S", "Zn", "Se", "Zn", "Se", "Zn", "S", "Zn", "S", "Zn", "Se", "Zn", "S", "Zn", "Se", "Zn", "Se", "Zn", "Se", "Zn", "Se", "Zn", "S", "Zn", "S", "Zn", "Se", "Zn", "Se"], "positions_A": [[0.0, 0.0, 0.982], [0.0, 1.369, 2.946], [1.936, 2.738, 2.946], [1.936, 4.108, 0.982], [0.0, 0.0, 4.911], [0.0, 1.369, 6.875], [1.936, 2.738, 6.875], [1.936, 4.108, 4.911], [0.0, 5.477, 0.982], [0.0, 6.846, 2.946], [1.936, 8.216, 2.946], [1.936, 9.585, 0.982], [0.0, 5.477, 4.911], [0.0, 6.846, 6.875], [1.936, 8.216, 6.875], [1.936, 9.585, 4.911], [3.873, 0.0, 0.982], [3.873, 1.369, 2.946], [5.809, 2.738, 2.946], [5.809, 4.108, 0.982], [3.873, 0.0, 4.911], [3.873, 1.369, 6.875], [5.809, 2.738, 6.875], [5.809, 4.108, 4.911], [3.873, 5.477, 0.982], [3.873, 6.846, 2.946], [5.809, 8.216, 2.946], [5.809, 9.585, 0.982], [3.873, 5.477, 4.911], [3.873, 6.846, 6.875], [5.809, 8.216, 6.875], [5.809, 9.585, 4.911]]}, "structure_after_relaxing": {"cell_A": [[7.746, 0.0, 0.0], [0.0, 10.954, 0.0], [0.0, 0.0, 7.869]], "symbols": ["Zn", "S", "Zn", "S", "Zn", "Se", "Zn", "Se", "Zn", "S", "Zn", "S", "Zn", "Se", "Zn", "S", "Zn", "Se", "Zn", "Se", "Zn", "Se", "Zn", "Se", "Zn", "S", "Zn", "S", "Zn", "Se", "Zn", "Se"], "positions_A": [[0.003, -0.066, 1.048], [0.022, 1.322, 2.927], [1.876, 2.727, 2.883], [1.927, 4.123, 1.019], [0.066, 0.005, 4.849], [0.022, 1.323, 6.905], [1.934, 2.816, 6.961], [1.93, 4.11, 4.891], [0.062, 5.506, 1.051], [0.021, 6.881, 2.93], [1.936, 8.227, 2.947], [1.924, 9.557, 1.014], [0.003, 5.569, 4.851], [0.022, 6.866, 6.905], [1.931, 8.345, 6.885], [1.923, 9.557, 4.885], [3.872, -0.122, 0.994], [3.853, 1.328, 2.928], [5.871, 2.659, 2.946], [5.814, 4.122, 1.013], [3.806, -0.049, 4.909], [3.851, 1.326, 6.908], [5.812, 2.746, 6.887], [5.816, 4.117, 4.886], [3.805, 5.495, 1.058], [3.852, 6.884, 2.93], [5.81, 8.158, 2.887], [5.823, 9.56, 1.02], [3.87, 5.56, 4.843], [3.853, 6.868, 6.905], [5.817, 8.278, 6.957], [5.822, 9.558, 4.889]]}}, "second_layer": {"material": "GaP0.9375Sb0.0625", "cell": "one special quasirandom structure of 32 atoms", "unstrained_a_by_Vegards_law_A": 5.477, "mean_strain_in_plane_percent": 0.0, "strain_along_growth_axis_percent": -0.02, "mean_tensile_stress_in_plane_GPa": -0.0, "mean_bond_lengths_A": {"Ga–P": 2.361, "Ga–Sb": 2.54}, "band_gap_eV": {"HSE06": 2.042, "HSE06 with spin–orbit coupling": 1.971}, "HSE06_valleys_above_conduction_edge_eV": {"Δ": [0.01, 0.01, 0.0], "X": [0.04, 0.04, 0.04], "L": [0.19, 0.19, 0.19, 0.19], "Γ": [0.45]}, "splitting_of_top_two_valence_bands_from_its_parents_under_this_strain_eV": 0.0, "small_cells_own_highest_level_above_the_valence_edge_eV": 0.034, "structure_before_relaxing": {"cell_A": [[7.746, 0.0, 0.0], [0.0, 10.954, 0.0], [0.0, 0.0, 7.746]], "symbols": ["Ga", "P", "Ga", "P", "Ga", "P", "Ga", "P", "Ga", "P", "Ga", "P", "Ga", "P", "Ga", "P", "Ga", "P", "Ga", "P", "Ga", "P", "Ga", "P", "Ga", "P", "Ga", "P", "Ga", "P", "Ga", "Sb"], "positions_A": [[0.0, 0.0, 0.968], [0.0, 1.369, 2.905], [1.936, 2.738, 2.905], [1.936, 4.108, 0.968], [0.0, 0.0, 4.841], [0.0, 1.369, 6.777], [1.936, 2.738, 6.777], [1.936, 4.108, 4.841], [0.0, 5.477, 0.968], [0.0, 6.846, 2.905], [1.936, 8.216, 2.905], [1.936, 9.585, 0.968], [0.0, 5.477, 4.841], [0.0, 6.846, 6.777], [1.936, 8.216, 6.777], [1.936, 9.585, 4.841], [3.873, 0.0, 0.968], [3.873, 1.369, 2.905], [5.809, 2.738, 2.905], [5.809, 4.108, 0.968], [3.873, 0.0, 4.841], [3.873, 1.369, 6.777], [5.809, 2.738, 6.777], [5.809, 4.108, 4.841], [3.873, 5.477, 0.968], [3.873, 6.846, 2.905], [5.809, 8.216, 2.905], [5.809, 9.585, 0.968], [3.873, 5.477, 4.841], [3.873, 6.846, 6.777], [5.809, 8.216, 6.777], [5.809, 9.585, 4.841]]}, "structure_after_relaxing": {"cell_A": [[7.746, 0.0, 0.0], [0.0, 10.954, 0.0], [0.0, 0.0, 7.744]], "symbols": ["Ga", "P", "Ga", "P", "Ga", "P", "Ga", "P", "Ga", "P", "Ga", "P", "Ga", "P", "Ga", "P", "Ga", "P", "Ga", "P", "Ga", "P", "Ga", "P", "Ga", "P", "Ga", "P", "Ga", "P", "Ga", "Sb"], "positions_A": [[0.006, -0.002, 0.968], [0.022, 1.405, 2.881], [1.936, 2.772, 2.884], [1.936, 4.107, 0.968], [0.127, 0.113, 4.84], [0.022, 1.405, 6.799], [1.936, 2.772, 6.797], [1.936, 4.11, 4.84], [0.022, 5.443, 0.968], [0.023, 6.81, 2.882], [1.936, 8.218, 2.899], [1.936, 9.584, 0.968], [-0.0, 5.474, 4.84], [0.023, 6.81, 6.798], [1.936, 8.218, 6.781], [1.936, 9.589, 4.84], [3.867, -0.002, 0.968], [3.851, 1.405, 2.881], [5.809, 2.742, 2.904], [5.809, 4.106, 0.968], [3.746, 0.113, 4.84], [3.851, 1.405, 6.799], [5.809, 2.742, 6.776], [5.809, 4.108, 4.84], [3.851, 5.443, 0.968], [3.85, 6.81, 2.882], [5.809, 8.102, 2.779], [5.809, 9.581, 0.968], [3.873, 5.474, 4.84], [3.85, 6.81, 6.798], [5.809, 8.102, 6.901], [5.809, 9.586, 4.84]]}}, "superlattice_before_relaxing": {"cell_A": [[7.746, 0.0, 0.0], [0.0, 10.954, 0.0], [0.0, 0.0, 31.227]], "symbols": ["Zn", "S", "Zn", "S", "Zn", "Se", "Zn", "Se", "Zn", "S", "Zn", "S", "Zn", "Se", "Zn", "S", "Zn", "Se", "Zn", "Se", "Zn", "Se", "Zn", "Se", "Zn", "S", "Zn", "S", "Zn", "Se", "Zn", "Se", "Zn", "S", "Zn", "S", "Zn", "Se", "Zn", "Se", "Zn", "S", "Zn", "S", "Zn", "Se", "Zn", "S", "Zn", "Se", "Zn", "Se", "Zn", "Se", "Zn", "Se", "Zn", "S", "Zn", "S", "Zn", "Se", "Zn", "Se", "Ga", "P", "Ga", "P", "Ga", "P", "Ga", "P", "Ga", "P", "Ga", "P", "Ga", "P", "Ga", "P", "Ga", "P", "Ga", "P", "Ga", "P", "Ga", "P", "Ga", "P", "Ga", "P", "Ga", "P", "Ga", "Sb", "Ga", "P", "Ga", "P", "Ga", "P", "Ga", "P", "Ga", "P", "Ga", "P", "Ga", "P", "Ga", "P", "Ga", "P", "Ga", "P", "Ga", "P", "Ga", "P", "Ga", "P", "Ga", "P", "Ga", "P", "Ga", "Sb"], "positions_A": [[0.003, 10.888, 1.048], [0.022, 1.322, 2.927], [1.876, 2.727, 2.883], [1.927, 4.123, 1.019], [0.066, 0.005, 4.849], [0.022, 1.323, 6.905], [1.934, 2.816, 6.961], [1.93, 4.11, 4.891], [0.062, 5.506, 1.051], [0.021, 6.881, 2.93], [1.936, 8.227, 2.947], [1.924, 9.557, 1.014], [0.003, 5.569, 4.851], [0.022, 6.866, 6.905], [1.931, 8.345, 6.885], [1.923, 9.557, 4.885], [3.872, 10.832, 0.994], [3.853, 1.328, 2.928], [5.871, 2.659, 2.946], [5.814, 4.122, 1.013], [3.806, 10.905, 4.909], [3.851, 1.326, 6.908], [5.812, 2.746, 6.887], [5.816, 4.117, 4.886], [3.805, 5.495, 1.058], [3.852, 6.884, 2.93], [5.81, 8.158, 2.887], [5.823, 9.56, 1.02], [3.87, 5.56, 4.843], [3.853, 6.868, 6.905], [5.817, 8.278, 6.957], [5.822, 9.558, 4.889], [0.003, 10.888, 8.917], [0.022, 1.322, 10.796], [1.876, 2.727, 10.752], [1.927, 4.123, 8.889], [0.066, 0.005, 12.718], [0.022, 1.323, 14.774], [1.934, 2.816, 14.83], [1.93, 4.11, 12.76], [0.062, 5.506, 8.92], [0.021, 6.881, 10.8], [1.936, 8.227, 10.816], [1.924, 9.557, 8.883], [0.003, 5.569, 12.72], [0.022, 6.866, 14.774], [1.931, 8.345, 14.754], [1.923, 9.557, 12.754], [3.872, 10.832, 8.863], [3.853, 1.328, 10.798], [5.871, 2.659, 10.815], [5.814, 4.122, 8.883], [3.806, 10.905, 12.779], [3.851, 1.326, 14.777], [5.812, 2.746, 14.756], [5.816, 4.117, 12.755], [3.805, 5.495, 8.928], [3.852, 6.884, 10.799], [5.81, 8.158, 10.756], [5.823, 9.56, 8.89], [3.87, 5.56, 12.712], [3.853, 6.868, 14.774], [5.817, 8.278, 14.826], [5.822, 9.558, 12.758], [0.006, 10.952, 16.707], [0.022, 1.405, 18.62], [1.936, 2.772, 18.622], [1.936, 4.107, 16.707], [0.127, 0.113, 20.579], [0.022, 1.405, 22.538], [1.936, 2.772, 22.535], [1.936, 4.11, 20.579], [0.022, 5.443, 16.707], [0.023, 6.81, 18.621], [1.936, 8.218, 18.638], [1.936, 9.584, 16.707], [7.745, 5.474, 20.579], [0.023, 6.81, 22.537], [1.936, 8.218, 22.52], [1.936, 9.589, 20.579], [3.867, 10.952, 16.707], [3.851, 1.405, 18.62], [5.809, 2.742, 18.643], [5.809, 4.106, 16.707], [3.746, 0.113, 20.579], [3.851, 1.405, 22.538], [5.809, 2.742, 22.515], [5.809, 4.108, 20.579], [3.851, 5.443, 16.707], [3.85, 6.81, 18.621], [5.809, 8.102, 18.517], [5.809, 9.581, 16.707], [3.873, 5.474, 20.579], [3.85, 6.81, 22.537], [5.809, 8.102, 22.64], [5.809, 9.586, 20.579], [0.006, 10.952, 24.451], [0.022, 1.405, 26.364], [1.936, 2.772, 26.366], [1.936, 4.107, 24.451], [0.127, 0.113, 28.323], [0.022, 1.405, 30.282], [1.936, 2.772, 30.28], [1.936, 4.11, 28.323], [0.022, 5.443, 24.451], [0.023, 6.81, 26.365], [1.936, 8.218, 26.382], [1.936, 9.584, 24.451], [7.745, 5.474, 28.323], [0.023, 6.81, 30.281], [1.936, 8.218, 30.264], [1.936, 9.589, 28.323], [3.867, 10.952, 24.451], [3.851, 1.405, 26.364], [5.809, 2.742, 26.387], [5.809, 4.106, 24.451], [3.746, 0.113, 28.323], [3.851, 1.405, 30.282], [5.809, 2.742, 30.259], [5.809, 4.108, 28.323], [3.851, 5.443, 24.451], [3.85, 6.81, 26.365], [5.809, 8.102, 26.262], [5.809, 9.581, 24.451], [3.873, 5.474, 28.323], [3.85, 6.81, 30.281], [5.809, 8.102, 30.384], [5.809, 9.586, 28.323]]}, "superlattice_after_relaxing": {"cell_A": [[7.746, 0.0, 0.0], [0.0, 10.954, 0.0], [0.0, 0.0, 31.227]], "symbols": ["Zn", "S", "Zn", "S", "Zn", "Se", "Zn", "Se", "Zn", "S", "Zn", "S", "Zn", "Se", "Zn", "S", "Zn", "Se", "Zn", "Se", "Zn", "Se", "Zn", "Se", "Zn", "S", "Zn", "S", "Zn", "Se", "Zn", "Se", "Zn", "S", "Zn", "S", "Zn", "Se", "Zn", "Se", "Zn", "S", "Zn", "S", "Zn", "Se", "Zn", "S", "Zn", "Se", "Zn", "Se", "Zn", "Se", "Zn", "Se", "Zn", "S", "Zn", "S", "Zn", "Se", "Zn", "Se", "Ga", "P", "Ga", "P", "Ga", "P", "Ga", "P", "Ga", "P", "Ga", "P", "Ga", "P", "Ga", "P", "Ga", "P", "Ga", "P", "Ga", "P", "Ga", "P", "Ga", "P", "Ga", "P", "Ga", "P", "Ga", "Sb", "Ga", "P", "Ga", "P", "Ga", "P", "Ga", "P", "Ga", "P", "Ga", "P", "Ga", "P", "Ga", "P", "Ga", "P", "Ga", "P", "Ga", "P", "Ga", "P", "Ga", "P", "Ga", "P", "Ga", "P", "Ga", "Sb"], "positions_A": [[0.001, 10.926, 0.914], [0.019, 1.243, 2.903], [1.877, 2.641, 2.875], [1.923, 4.066, 1.027], [0.064, -0.059, 4.828], [0.021, 1.259, 6.883], [1.932, 2.748, 6.932], [1.929, 4.044, 4.865], [0.08, 5.51, 0.966], [0.021, 6.822, 2.912], [1.935, 8.174, 2.925], [1.926, 9.521, 0.972], [0.006, 5.506, 4.824], [0.022, 6.798, 6.882], [1.928, 8.277, 6.861], [1.922, 9.496, 4.864], [3.872, 10.874, 0.843], [3.856, 1.246, 2.894], [5.871, 2.587, 2.922], [5.813, 4.086, 0.997], [3.805, 10.845, 4.887], [3.851, 1.263, 6.89], [5.812, 2.683, 6.86], [5.815, 4.055, 4.855], [3.783, 5.496, 0.984], [3.849, 6.823, 2.918], [5.808, 8.099, 2.908], [5.818, 9.511, 1.037], [3.865, 5.497, 4.823], [3.848, 6.799, 6.887], [5.813, 8.203, 6.94], [5.819, 9.5, 4.891], [0.003, 10.824, 8.893], [0.023, 1.252, 10.777], [1.876, 2.658, 10.719], [1.926, 4.052, 8.858], [0.063, -0.081, 12.691], [0.003, 1.29, 14.733], [1.934, 2.78, 14.822], [1.927, 4.038, 12.718], [0.064, 5.438, 8.895], [0.023, 6.812, 10.775], [1.937, 8.161, 10.789], [1.924, 9.493, 8.858], [0.002, 5.496, 12.695], [0.008, 6.825, 14.75], [1.934, 8.34, 14.8], [1.923, 9.475, 12.736], [3.871, 10.772, 8.849], [3.852, 1.258, 10.793], [5.872, 2.593, 10.802], [5.816, 4.052, 8.864], [3.81, 10.817, 12.768], [3.872, 1.293, 14.757], [5.813, 2.792, 14.857], [5.819, 4.041, 12.751], [3.806, 5.422, 8.905], [3.85, 6.81, 10.774], [5.809, 8.08, 10.709], [5.821, 9.496, 8.86], [3.872, 5.475, 12.682], [3.865, 6.822, 14.733], [5.811, 8.299, 14.813], [5.823, 9.48, 12.693], [0.006, 10.937, 16.835], [0.025, 1.487, 18.654], [1.938, 2.856, 18.636], [1.938, 4.133, 16.686], [0.125, 0.173, 20.603], [0.023, 1.47, 22.559], [1.938, 2.839, 22.562], [1.938, 4.179, 20.605], [0.019, 5.438, 16.794], [0.025, 6.874, 18.644], [1.938, 8.276, 18.659], [1.939, 9.624, 16.736], [7.746, 5.539, 20.607], [0.023, 6.884, 22.558], [1.938, 8.287, 22.545], [1.937, 9.651, 20.603], [3.869, 10.94, 16.848], [3.851, 1.488, 18.663], [5.811, 2.816, 18.679], [5.81, 4.143, 16.737], [3.75, 0.173, 20.606], [3.853, 1.471, 22.559], [5.811, 2.809, 22.542], [5.811, 4.176, 20.614], [3.857, 5.442, 16.787], [3.851, 6.874, 18.641], [5.811, 8.16, 18.501], [5.809, 9.631, 16.69], [3.876, 5.539, 20.605], [3.852, 6.883, 22.558], [5.811, 8.179, 22.661], [5.81, 9.64, 20.579], [0.008, 11.019, 24.471], [0.02, 1.472, 26.381], [1.936, 2.838, 26.392], [1.936, 4.179, 24.478], [0.127, 0.183, 28.34], [0.03, 1.434, 30.314], [1.933, 2.791, 30.268], [1.937, 4.181, 28.355], [0.022, 5.519, 24.471], [0.02, 6.878, 26.387], [1.936, 8.279, 26.404], [1.938, 9.651, 24.476], [7.746, 5.542, 28.345], [0.037, 6.845, 30.309], [1.934, 8.225, 30.219], [1.937, 9.663, 28.338], [3.868, 11.018, 24.467], [3.853, 1.475, 26.368], [5.81, 2.814, 26.396], [5.81, 4.18, 24.469], [3.743, 0.189, 28.322], [3.84, 1.434, 30.293], [5.809, 2.713, 30.176], [5.808, 4.178, 28.33], [3.852, 5.518, 24.473], [3.853, 6.878, 26.391], [5.81, 8.179, 26.312], [5.81, 9.647, 24.485], [3.872, 5.545, 28.353], [3.834, 6.842, 30.326], [5.81, 8.088, 30.397], [5.806, 9.659, 28.391]]}, "run_times": ["r²SCAN+rVV10 relaxation of a strained layer in VASP, 2 runs (32 atoms): 1,753 to 2,132 s each on 16 vCPUs (AMD EPYC).", "r²SCAN and HSE06 levels of a strained layer in VASP, 2 runs (32 atoms): 1,949 to 2,708 s each on 16 vCPUs (AMD EPYC).", "r²SCAN levels of a strained layer, without and with spin–orbit coupling, in VASP, 2 runs (32 atoms): 570 to 626 s each on 16 vCPUs (AMD EPYC).", "r²SCAN relaxation of the superlattice in VASP, 2 runs (128 atoms): 2,385 to 5,550 s each on 60 vCPUs (Intel Xeon)."]}